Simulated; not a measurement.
{"formula": "SrCa2Te3", "space_group": "Immm", "property": "point defect", "of": {"defect": "interstitial H"}, "method": {"name": "DD-RSH-CAM supercell at one k-point, with the atoms held where r²SCAN+rVV10 left them after a search in PBEsol, and corrected for its size", "program": "VASP 6.6.1, with our DFT code for the band gap and the permittivities, and pydefect 0.10.1 for the correction", "known_error": "Hydrogen's levels were 0.13 eV from measured ones on average in eight semiconductors."}, "notes": ["Charges from +1 to −1 were calculated, in a supercell of 48 atoms whose images lie 11.2 Å apart. There, at one mean-value k-point, away from Γ, VASP relaxed twelve defect structures with PBEsol, and then, with r²SCAN+rVV10, the best at each charge that the defect held. A relaxation stops, often at its first step in the second functional, once it is predicted to gain under 4 meV more in the first or 8 meV in the second, and that gain is counted. One that runs out of steps may have up to 50 meV left. The size correction (after Kumagai and Oba) uses a static permittivity of 11.0 to 11.6 by axis.", "VASP then ran DD-RSH-CAM on four of the defect's structures and on the perfect cell, with the atoms held. Those are the states that were stable in r²SCAN or might become so, and the hybrid hasn't tested any other charge. The valence-band top is the perfect cell's highest level, moved by r²SCAN's step from its k-point to the true top, and the gap of 2.8 eV is DD-RSH-CAM's by our DFT code. These values leave out spin–orbit coupling, which narrows the ground state's gap by 0.27 eV. DD-RSH-CAM's share of exact exchange falls from 100% at short range to 17% at long range, which is the inverse of the crystal's electronic permittivity, and is half way between at 0.4 Å.", "Only its likeliest places were calculated, so a lower one may have been missed. Only the nearest neighbours are listed, so longer bonds may be left out.", "The remaining notes are on the crystal's structure and ground state.", "The gap in r²SCAN+rVV10 is typically 20 to 30% too narrow, by our tests.", "With spin–orbit coupling a gap in r²SCAN+rVV10 is usually too narrow, so it needn't be nearer the real one than the gap without."], "values": {"host_band_gap_eV": 2.76, "stable_charges": [1, -1], "transition_levels": [{"charges": "+1/-1", "above_valence_band_eV": 1.34, "below_conduction_band_eV": 1.43}]}, "structure": {"cell": {"a": 4.561, "b": 6.472, "c": 13.688}, "sites": [["Sr", "2a", 0, 0, 0], ["Ca", "4i", 0, 0, 0.3345], ["Te", "2d", 0.5, 0, 0.5], ["Te", "4j", 0.5, 0, 0.1738]], "relaxed_in": "r²SCAN+rVV10", "starting_structure": "a calculated one from the Alexandria database"}, "ground_state": {"method": "r²SCAN+rVV10", "program": "our DFT code", "energy_above_hull_meV_per_atom": 11, "magnetic_order": "none"}, "notes_on_the_results": {"notes": ["As the Fermi level rises through the gap, the defect's charge goes from +1 to −1. (+1/−1) lies 1.34 eV above the valence-band top and 1.43 eV below the conduction-band bottom. It takes more than one electron at once (negative U), and there the charge 0 lies 0.36 eV higher.", "Counting from the valence-band top, the study from r²SCAN+rVV10's energies, in HSE06's gap of 2.3 eV, has (+1/−1) at 1.05 eV. That puts (+1/−1) 1.28 eV below HSE06's conduction-band bottom.", "At a charge of +1, it has 2 Te at 1.88 to 2.29 Å. At a charge of −1, it has 2 Ca at 2.40 Å and 2 Sr at 2.55 Å."]}, "run_times": {"this_property": ["Our DFT code, r²SCAN DFPT permittivity and Born charges with their ground state (6 atoms, 72 k-points, further k-points of its own for the field's response): 48 s on 4 vCPUs (AMD EPYC).", "Our DFT code, RPA@r²SCAN dielectric matrix at one q-point with its ground state (6 atoms, 4 k-points, 843 empty bands, 150 eV screening cutoff): 10 s on 16 vCPUs (AMD EPYC).", "Our DFT code, DD-RSH-CAM single point (6 atoms, 48 k-points): 40 s on 16 vCPUs (Intel Xeon).", "Our DFT code, DD-RSH-CAM's screened stand-in single point with band energies (6 atoms, 48 k-points, bands at 2 k-points): 74 s on 16 vCPUs (Intel Xeon).", "Our DFT code, r²SCAN single point, 2 runs (6 atoms): 6 s (48 k-points) and 11 s (192 k-points) on 4 vCPUs (AMD EPYC).", "Our DFT code, r²SCAN single point with band energies, 3 runs (6 atoms, 48 k-points): from 11 s (bands at 18 k-points) to 15 s (bands at 38 k-points) on 4 vCPUs (AMD EPYC), summing to 39 s.", "Our DFT code, HSE06 single point with band energies (6 atoms, 48 k-points, bands at 2 k-points): 47 s on 16 vCPUs (Intel Xeon).", "Our DFT code, r²SCAN single point with band energies (6 atoms, 135 k-points, bands at 4 k-points): 7 s on 4 vCPUs (Intel Xeon).", "Our DFT code, r²SCAN DFPT Γ-point phonons, permittivity and Born charges with their ground state (6 atoms, 72 k-points, further k-points of its own for the field's response): 32 s on 16 vCPUs (Intel Xeon).", "pydefect, finite-size charge corrections, 22 runs: 1 to 3 s each on 4 vCPUs (AMD EPYC), summing to 48 s.", "Its runs, timed or not, include those on the perfect crystal, and the semilocal search for the defect's structures."]}}